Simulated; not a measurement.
{"formula": "NbCo3", "space_group": "P6_3mc", "property": "relaxed structure and ground state", "method": {"name": "r²SCANh", "program": "dft", "in_general": "The crystal is relaxed with density functional theory in a plane-wave PAW code, using r²SCANh, a hybrid of r²SCAN with a tenth of exact exchange, with spin. DFT starts from a learned potential's guess (PET-MAD or PET-OMat) where that lies near the starting structure, and from the starting structure too where the guess goes far. A few collinear magnetic orders are tried wherever a moment survives, and the relaxation keeps the starting symmetry unless such an order lowers it. All this is at 0 K, for perfectly ordered crystals, without zero-point energy, spin–orbit coupling, a Hubbard U or long-range dispersion forces. Here r²SCAN relaxes each crystal first and searches its magnetic orders. r²SCANh then relaxes it again on a coarser k-mesh, and its energy is corrected to the usual mesh by the change that r²SCAN shows between the two. That leaves an error of about 2 meV per atom in an insulator, and up to 20 in a metal. Where both functionals give a crystal no moments and a gap of over 0.15 eV, and r²SCAN shows that the coarser mesh displaces its structure, that is corrected in the same way.", "caveats": ["In a magnetic alloy or element, r²SCANh has several states of the d orbitals, and one of lower symmetry may lie below this one. In our tests in HSE06 one did in four of eight such metals, by 0.04 to 0.21 eV per atom.", "The hcp Co that was compared keeps the crystal's symmetry. In our tests in HSE06, a state of its d orbitals with lower symmetry lay up to 0.11 eV per atom below that, though still above fcc Co.", "The real crystal is a Laves phase of the MgNi₂ type, with Co on a quarter of the Nb sites. This is an ordered model of it."]}, "notes": ["r²SCANh began from r²SCAN's result, and ran on a coarser k-mesh. Its energy is corrected to the usual mesh by the change that r²SCAN shows between the two, which in a metal leaves it uncertain by 5 to 20 meV per atom.", "The hcp Co that was compared keeps the crystal's symmetry. In our tests in HSE06, a state of its d orbitals with lower symmetry lay up to 0.11 eV per atom below that, though still above fcc Co."], "structure": {"cell": {"a": 4.769, "c": 15.603}, "sites": [["Nb", "2a", 0, 0, 0], ["Nb", "2a", 0, 0, 0.1884], ["Nb", "2b", "1/3", "2/3", 0.2572], ["Co", "2b", "1/3", "2/3", 0.4378], ["Co", "2b", "1/3", "2/3", 0.7177], ["Co", "2b", "1/3", "2/3", 0.9718], ["Co", "6c", 0.1633, 0.8367, 0.8472], ["Co", "6c", 0.4991, 0.5009, 0.5929]], "relaxed_in": "r²SCANh", "starting_structure": "a calculated one from the Materials Project", "before_relaxation": {"space_group": "P6_3mc", "cell": {"a": 4.72, "c": 15.472}, "sites": [["Nb", "2a", 0, 0, 0], ["Nb", "2a", 0, 0, 0.19], ["Nb", "2b", "1/3", "2/3", 0.2693], ["Co", "2b", "1/3", "2/3", 0.4484], ["Co", "2b", "1/3", "2/3", 0.7239], ["Co", "2b", "1/3", "2/3", 0.9725], ["Co", "6c", 0.1648, 0.8352, 0.8505], ["Co", "6c", 0.4997, 0.5003, 0.5988]]}}, "values": {"volume_Å3_per_atom": 12.81, "density_g_per_cm3": 8.74, "formation_energy_eV_per_atom": -0.003, "band_gap_eV": 0.0, "magnetic_order": "ferromagnetic", "net_spin_moment_μB_per_formula_unit": 5.77, "largest_atomic_spin_moment_μB": 2.09}, "notes_on_the_results": {"notes": ["Relaxed NbCo₃: space group P6_3mc, 24 atoms in the primitive cell, 12.81 Å³ per atom, 8.74 g/cm³", "Neighbours: Nb1 has 15 Co (3 at 2.74, 9 at 2.79 and 3 at 2.92 Å) and 1 Nb at 2.94 Å. Nb2 has 12 Co (3 at 2.79, 6 at 2.81 and 3 at 2.82 Å) and 4 Nb (1 at 2.94 and 3 at 2.96 Å). Nb3 has 13 Co (6 at 2.77, 4 at 2.82 and 3 at 2.91 Å) and 3 Nb at 2.96 Å. Co1 has 12 Co (6 at 2.77, 3 at 2.78 and 3 at 2.80 Å) and 4 Nb (1 at 2.82 and 3 at 2.92 Å). Co2 has 6 Co (3 at 2.38 and 3 at 2.46 Å) and 6 Nb (3 at 2.79 and 3 at 2.82 Å) [icosahedron]. Co3 has 9 Co (3 at 2.34, 3 at 2.40 and 3 at 2.80 Å) and 3 Nb at 2.79 Å [icosahedron]. Co4 has 8 Co (6 at 2.34 to 2.46 and 2 at 2.77 Å) and 4 Nb (1 at 2.74, 2 at 2.77 and 1 at 2.82 Å) [icosahedron]. Co5 has 7 Co (6 at 2.34 to 2.40 and 1 at 2.78 Å) and 5 Nb (2 at 2.79, 2 at 2.81 and 1 at 2.91 Å) [icosahedron].", "Formation energy: −0.003 eV per atom, from bcc Nb (space group Im-3m) and ferromagnetic fcc Co (space group Fm-3m; r²SCANh puts this form 136 meV per atom lower than hcp Co).", "Magnetism: ferromagnetic, with a net moment of 5.77 μB per formula unit (μ₀M = 1.312 T). The moments within atomic spheres, whose radii are about 0.4 of each atom's shortest bond and so grow with it, are Nb1 −0.17, Nb2 0.49, Nb3 0.13, Co1 1.91, Co2 2.06, Co3 2.03, Co4 2.09, Co5 2.00 μB. This order is the lowest that a search in r²SCAN found from 31 collinear starts. In r²SCAN itself, the best order with opposed spins lies 10.7 meV per Co above parallel spins.", "A second start, with a U on the open shells, didn't converge in at least one of the states that were compared. So a lower state may have been missed, which can lie 0.2 eV per atom below this one. In a magnetic alloy or element, r²SCANh has several states of the d orbitals, and one of lower symmetry may lie below this one. In our tests in HSE06 one did in four of eight such metals, by 0.04 to 0.21 eV per atom.", "r²SCAN had relaxed the crystal to 12.56 Å³ per atom.", "Band gap (r²SCANh): none, so it is a metal."]}, "run_times": {"this_calculation": ["The learned potential PET-OMat, first guess at the structure, which DFT may not use (24 atoms): 7 s on 4 vCPUs (Intel Xeon).", "r²SCAN single point (24 atoms, 50 k-points, spin-polarised): 5.2 min on 4 vCPUs (Intel Xeon).", "r²SCAN single point, 12 runs (24 atoms, 192 k-points, spin-polarised, light settings): 46 s to 8.9 min each on 16 vCPUs, summing to 62 min.", "r²SCAN single point, 2 runs (spin-polarised, light settings): 8.1 min (24 atoms, 192 k-points) and 48 min (48 atoms, 128 k-points) on 32 vCPUs (Intel Xeon).", "r²SCAN relaxation, 5 runs (spin-polarised): from 58 s (24 atoms, 192 k-points, 7 steps) to 2.2 min (48 atoms, 128 k-points, 6 steps) on 16 vCPUs (AMD EPYC), summing to 6.6 min.", "r²SCAN single point, 2 runs (24 atoms): 51 s (32 k-points, spin-polarised) and 57 s (192 k-points, light settings) on 4 vCPUs (Intel Xeon).", "r²SCAN single point, 23 runs (spin-polarised): from 19 s (24 atoms, 192 k-points, light settings) to 5.9 min (48 atoms, 225 k-points) on 16 vCPUs, summing to 23 min.", "r²SCAN single point, with its SCF unconverged, 2 runs (spin-polarised, light settings): 8.6 min (24 atoms, 192 k-points) and 9.2 min (48 atoms, 128 k-points) on 16 vCPUs (AMD EPYC).", "r²SCANh single point, 3 runs (spin-polarised): from 9.1 min (24 atoms, 32 k-points) to 82 min (48 atoms, 16 k-points) on 32 vCPUs (AMD EPYC), summing to 2.7 h.", "r²SCANh single point, with its SCF unconverged, 2 runs (24 atoms, 32 k-points, spin-polarised): 3.2 to 3.6 min each on 32 vCPUs.", "r²SCANh relaxation, 2 runs (spin-polarised): 25 min (24 atoms, 32 k-points, 6 steps) and 4.4 h (48 atoms, 16 k-points, 8 steps) on 32 vCPUs (AMD EPYC).", "Together these used 304 vCPU-hours."]}}